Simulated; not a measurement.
{"formula": "BiTiNbO6", "space_group": "P-31c", "property": "refractive index and optical absorption", "method": {"name": "r²SCAN with spin–orbit coupling, by independent particles, with the shift that would give HSE06's gap without the coupling, and without excitons, local fields or phonons", "program": "dft", "known_error": "In our tests it missed 15 measured gaps of compounds of Tl, Pb or Bi by 0.4 eV on average, mostly too low, and eight refractive indices were 4% too high."}, "notes": ["Each transition is smeared by 0.1 eV, which limits how well an onset is placed.", "The onsets share the error of HSE06's gap. In our tests on 25 oxides of early transition metals to which it gave 2 to 4 eV, HSE06 missed the measured gap, mostly an edge of absorption, by 0.4 eV on average, and was usually too wide.", "The remaining notes are on the crystal's structure and ground state.", "With spin–orbit coupling a gap in r²SCAN is usually too narrow, so it needn't be nearer the real one than the gap without."], "values": {"refractive_index_at_long_wavelengths": 2.42, "electronic_permittivity": 5.88, "refractive_index_at_589_nm": 2.56, "refractive_index_at_589_nm_by_polarisation": {"across c": 2.57, "along c": 2.54}, "birefringence_at_long_wavelengths": 0.043, "birefringence_at_589_nm": 0.035, "abbe_number": null, "onset_of_direct_absorption_at_1_per_μm_eV": 2.86, "onset_above_band_gap_eV": 0.37, "onset_of_direct_absorption_at_10_per_μm_eV": 3.76, "direct_absorption_at_589_nm_per_μm": 0, "efficiency_of_an_ideal_solar_cell_0.5_μm_thick_by_direct_absorption_percent": 6.0}, "structure": {"cell": {"a": 5.216, "c": 9.884}, "sites": [["Bi", "2b", 0, 0, 0], ["Ti", "2c", "1/3", "2/3", 0.25], ["Nb", "2d", "2/3", "1/3", 0.25], ["O", "12i", 0.0036, 0.3707, 0.1412]], "relaxed_in": "r²SCAN", "starting_structure": "a calculated one from the Alexandria database"}, "ground_state": {"method": "r²SCAN", "program": "dft", "energy_above_hull_meV_per_atom": 21, "magnetic_order": "none"}, "notes_on_the_results": {"notes": ["Every transition is moved up by 0.84 eV, which without the coupling would make the least direct gap 3.07 eV, as in HSE06. The coupling narrows r²SCAN's least direct gap by 0.41 eV, to 1.82 eV, which the shift makes 2.66 eV. It narrows r²SCAN's band gap by 0.30 eV, and the same change turns the 2.79 eV in HSE06 into 2.49 eV.", "Some polarisation reaches 1 per μm at 2.79 eV, and at 3.13 eV all of them do, a spread of 0.34 eV. By axis, it is first reached at 2.79 eV across c and 3.13 eV along c.", "Up to 10 eV, the mean ε₂, smoothed by 0.1 eV, has peaks of 5.1 at 4.0 eV, 9.5 at 5.3 eV and 5.9 at 8.3 eV.", "The mean index rises by 0.1276 from 656 to 486 nm, for an Abbe number of 12.2, which doesn't count, since the crystal absorbs at or near those wavelengths.", "Sunlight (AM1.5G) offers 6.3 mA/cm² above the band gap of 2.49 eV, of which a film 500 nm thick on a mirror, with no reflection at its front, absorbs 3.0 by direct transitions. With only the radiative loss of a perfect absorber with that gap, a film's efficiency would be 6.0%.", "Without the coupling, by the same functional and shift, absorption would reach 1 per μm at 3.21 eV, which is 0.42 eV above its band gap of 2.79 eV; the spread between polarisations would be 0.54 eV; the index at 589 nm would be 2.49; the Abbe number would be 15.8; a film's efficiency would be 2.4%.", "The remaining notes are on the crystal's structure and ground state.", "Another structure of this formula, one from the Materials Project in space group P1, lies 11 meV per atom below the crystal.", "Without spin–orbit coupling, a wide gap in r²SCAN of an oxide of Bi is typically within about 10% of the measured edge of absorption."]}, "run_times": {"this_property": ["r²SCAN single point (18 atoms, 48 k-points): 7 s on 4 vCPUs (AMD EPYC).", "HSE06 single point with band energies (18 atoms, 48 k-points, bands at 2 k-points): 28 s on 16 vCPUs (AMD EPYC).", "r²SCAN+SOC single point with band energies (18 atoms, 48 k-points, with a search for the band edges over many further k-points): 13 s on 16 vCPUs (AMD EPYC).", "r²SCAN+SOC single point with independent-particle optics (18 atoms, 75 k-points, 4,800-point k-mesh for the optics, 296 bands): 16 min on 16 vCPUs (AMD EPYC).", "r²SCAN single point with independent-particle optics (18 atoms, 75 k-points, 4,800-point k-mesh for the optics, 148 bands): 76 s on 16 vCPUs (AMD EPYC).", "r²SCAN single point with independent-particle optics (18 atoms, 75 k-points, 148 bands, k·p interpolation between the k-points): 56 s on 4 vCPUs (AMD EPYC).", "Together these used 4.9 vCPU-hours."]}}